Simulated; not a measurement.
{"formula": "YCo2RhB2", "space_group": "Cmmm", "property": "Bader charges", "method": {"name": "r²SCAN, with Bader's analysis of the density", "program": "our DFT code", "known_error": "In our tests on over 100 crystals, our DFT code's and VASP's mean charges of an element differed by 0.01 e in the median, and by about 0.3 e at most, in perchlorates, where our DFT code's match a calculation with all the electrons."}, "notes": ["A Bader charge is not an oxidation state: in a salt it's usually smaller, and in an alloy it also counts how the atoms share the space.", "Our own script averages the atoms' charges, and gives any maximum of the density on a bond between two like atoms of a non-metal or metalloid to those atoms.", "Electrons between the atoms, as in an electride, count as an atom's unless the density has a maximum there.", "The remaining notes are on the crystal's structure and ground state.", "r²SCAN puts the magnetic metals Cr, Fe and Co too low in energy beside many of their compounds, so one that has been made can seem unstable, most of all where that element is among its competing phases.", "r²SCAN can give a metal moments that are too large, or that the real one lacks, and can choose the wrong order."], "structure": {"cell": {"a": 5.08, "b": 9.074, "c": 3.004}, "sites": [["Y", "2a", 0, 0, 0], ["Co", "4f", 0.25, 0.25, 0.5], ["Rh", "2c", 0.5, 0, 0.5], ["B", "4i", 0, 0.3207, 0]], "relaxed_in": "r²SCAN", "starting_structure": "a calculated one, made by putting other elements into a structure from the Materials Project or the Crystallography Open Database and relaxing it with the learned potential PET-OMat"}, "values": {"mean_charges_e": {"Y": 1.67, "Co": -0.14, "Rh": -0.63, "B": -0.38}, "mean_basin_volumes_Å3": {"Y": 13.3, "Co": 11.5, "Rh": 15.9, "B": 8.5}}, "ground_state": {"method": "r²SCAN", "program": "our DFT code", "energy_above_hull_meV_per_atom": 31, "magnetic_order": "antiferromagnetic"}, "run_times": {"this_property": ["Our DFT code, r²SCAN single point with Bader charges (12 atoms, 616 k-points, spin-polarised): 35 s on 16 vCPUs (AMD EPYC)."]}}